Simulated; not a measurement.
{"series": "Ions by the loss of I from MO2I, in the gas", "what_changes": "the central atom, M", "about": "These values are gathered from the members' own records, and the series may have further members that aren't given here. A pair of members is compared in the methods that have both. The methods disagree on it if two put it in opposite orders, each by more than any stated margin, and it's otherwise too close to tell if one is within that margin. Signs are counted likewise. A percentage is null where the mean size is within the margin. Agreement between methods doesn't show that they're right.", "quantities": [{"quantity": "the threshold at 0 K of dissociative attachment, with the electron on what is lost, in eV", "methods_and_checks": ["A threshold is the least energy that an electron has to bring for the parts at rest, with no barrier or resonance calculated, and a negative one means that the step gives out energy. Single points in PySCF, in a triple-zeta basis with diffuse functions (quadruple zeta for CCSD(T)), on ωB97X-D3(BJ) structures, with a shared spin–orbit shift and, unless the value is vertical, zero-point energy. A member may never have been made. Each ion has the lowest form that any start reached. Other isomers weren't searched for, and may lie lower. Thresholds of attachment aren't checked against measurements."], "members": [{"member": "e⁻ + TaO2I → TaO2 + I⁻", "ωB97M-V": 0.25, "PBE0-D3(BJ)": 0.21, "r²SCAN-D4": 0.19, "B2GP-PLYP-D3(BJ)": 0.38, "CCSD(T)": 0.21}, {"member": "e⁻ + MoO2I → MoO2 + I⁻", "ωB97M-V": 0.14, "PBE0-D3(BJ)": 0.23, "r²SCAN-D4": 0.27, "B2GP-PLYP-D3(BJ)": 0.48, "CCSD(T)": 0.3}, {"member": "e⁻ + WO2I → WO2 + I⁻", "note": "In ωB97M-V, WO2 is a mixture of spins (⟨S²⟩ is 0.44, against 0.00 for a pure singlet), and no energy is corrected for that.", "ωB97M-V": 0.41, "PBE0-D3(BJ)": 0.56, "r²SCAN-D4": 0.56, "B2GP-PLYP-D3(BJ)": 0.71, "CCSD(T)": 0.42}, {"member": "e⁻ + RuO2I → RuO2 + I⁻", "note": "ωB97M-V is 0.39 eV from CCSD(T) for this value, so the main value is unsure.", "ωB97M-V": -1.04, "PBE0-D3(BJ)": -0.61, "r²SCAN-D4": -0.16, "B2GP-PLYP-D3(BJ)": -0.4, "CCSD(T)": -0.66}, {"member": "e⁻ + IrO2I → IrO2 + I⁻", "ωB97M-V": -0.58, "PBE0-D3(BJ)": -0.34, "r²SCAN-D4": -0.15, "B2GP-PLYP-D3(BJ)": -0.16, "CCSD(T)": -0.38}, {"member": "e⁻ + PO2I → PO2 + I⁻", "ωB97M-V": -0.82, "PBE0-D3(BJ)": -0.72, "r²SCAN-D4": -0.83, "B2GP-PLYP-D3(BJ)": -0.77, "CCSD(T)": -0.8}, {"member": "e⁻ + AsO2I → AsO2 + I⁻", "ωB97M-V": -1.52, "PBE0-D3(BJ)": -1.37, "r²SCAN-D4": -1.46, "B2GP-PLYP-D3(BJ)": -1.35, "CCSD(T)": -1.38}], "agreement": {"margin": 0.05, "all methods": {"on_each_member's_sign": {"agree": 7, "disagree": 0}, "on_each_pair's_order": {"agree": 18, "disagree": 2, "too_close_to_tell": 1}}, "PBE0-D3(BJ) against ωB97M-V": {"on_each_member's_sign": {"agree": 7, "disagree": 0}, "on_each_pair's_order": {"agree": 19, "disagree": 1, "too_close_to_tell": 1}, "mean_difference": 0.16, "mean_absolute_difference_as_percent_of_the_mean_size": 25.2, "mean_absolute_difference_in_changes_between_members_as_percent_of_their_mean_size": 18.9}, "r²SCAN-D4 against ωB97M-V": {"on_each_member's_sign": {"agree": 7, "disagree": 0}, "on_each_pair's_order": {"agree": 18, "disagree": 2, "too_close_to_tell": 1}, "mean_difference": 0.226, "mean_absolute_difference_as_percent_of_the_mean_size": 36.1, "mean_absolute_difference_in_changes_between_members_as_percent_of_their_mean_size": 40.6}, "B2GP-PLYP-D3(BJ) against ωB97M-V": {"on_each_member's_sign": {"agree": 7, "disagree": 0}, "on_each_pair's_order": {"agree": 19, "disagree": 2}, "mean_difference": 0.293, "mean_absolute_difference_as_percent_of_the_mean_size": 43.1, "mean_absolute_difference_in_changes_between_members_as_percent_of_their_mean_size": 27.0}, "CCSD(T) against ωB97M-V": {"on_each_member's_sign": {"agree": 7, "disagree": 0}, "on_each_pair's_order": {"agree": 19, "disagree": 2}, "mean_difference": 0.124, "mean_absolute_difference_as_percent_of_the_mean_size": 20.0, "mean_absolute_difference_in_changes_between_members_as_percent_of_their_mean_size": 19.1}}}, {"quantity": "the threshold at 0 K of dissociative ionisation, in eV", "methods_and_checks": ["A threshold is the least energy that an electron has to bring for the parts at rest, with no barrier or resonance calculated, and a negative one means that the step gives out energy. Single points in PySCF, in a triple-zeta basis with diffuse functions (quadruple zeta for CCSD(T)), on ωB97X-D3(BJ) structures, with a shared spin–orbit shift and, unless the value is vertical, zero-point energy. A member may never have been made. Each ion has the lowest form that any start reached. Other isomers weren't searched for, and may lie lower. The check that follows covers only the members that are marked as within it. On 16 measured thresholds of dissociative ionisation (of halomethanes, three hydrides and three carbonyls), ωB97M-V is off by a mean of 0.25 eV (2.1%), which passes the limit of 3% that was set beforehand, as do its trends."], "members": [{"member": "e⁻ + TaO2I → TaO2⁺ + I + 2 e⁻", "ωB97M-V": 11.77, "PBE0-D3(BJ)": 11.89, "r²SCAN-D4": 11.93, "B2GP-PLYP-D3(BJ)": 11.86, "CCSD(T)": 11.7}, {"member": "e⁻ + MoO2I → MoO2⁺ + I + 2 e⁻", "note": "In the reference determinant of B2GP-PLYP-D3(BJ), MoO2⁺ is a mixture of spins (⟨S²⟩ is 0.91, against 0.75 for a pure doublet), which makes B2GP-PLYP-D3(BJ) less sure.", "ωB97M-V": 11.69, "PBE0-D3(BJ)": 11.89, "r²SCAN-D4": 11.92, "B2GP-PLYP-D3(BJ)": 11.99, "CCSD(T)": 11.71}, {"member": "e⁻ + WO2I → WO2⁺ + I + 2 e⁻", "ωB97M-V": 12.17, "PBE0-D3(BJ)": 12.24, "r²SCAN-D4": 12.26, "B2GP-PLYP-D3(BJ)": 12.21, "CCSD(T)": 12.04}, {"member": "e⁻ + RuO2I → RuO2⁺ + I + 2 e⁻", "note": "The spin–orbit shift, which is only rough for a transition metal's ions, is 0.32 eV for this value.", "ωB97M-V": 11.95, "PBE0-D3(BJ)": 12.25, "r²SCAN-D4": 12.39, "B2GP-PLYP-D3(BJ)": 12.61, "CCSD(T)": 12.12}, {"member": "e⁻ + IrO2I → IrO2⁺ + I + 2 e⁻", "note": "The spin–orbit shift, which is only rough for a transition metal's ions, is 0.37 eV for this value.", "ωB97M-V": 12.98, "PBE0-D3(BJ)": 13.2, "r²SCAN-D4": 13.25, "B2GP-PLYP-D3(BJ)": 12.96, "CCSD(T)": 12.9}, {"member": "e⁻ + PO2I → PO2⁺ + I + 2 e⁻", "ωB97M-V": 12.91, "PBE0-D3(BJ)": 13.17, "r²SCAN-D4": 13.06, "B2GP-PLYP-D3(BJ)": 12.88, "CCSD(T)": 12.83}, {"member": "e⁻ + AsO2I → AsO2⁺ + I + 2 e⁻", "ωB97M-V": 11.89, "PBE0-D3(BJ)": 12.31, "r²SCAN-D4": 12.4, "B2GP-PLYP-D3(BJ)": 12.31, "CCSD(T)": 12.22}], "agreement": {"margin": 0.05, "all methods": {"on_each_member's_sign": {"agree": 7, "disagree": 0}, "on_each_pair's_order": {"agree": 16, "disagree": 4, "too_close_to_tell": 1}}, "PBE0-D3(BJ) against ωB97M-V": {"on_each_member's_sign": {"agree": 7, "disagree": 0}, "on_each_pair's_order": {"agree": 16, "disagree": 2, "too_close_to_tell": 3}, "mean_difference": 0.227, "mean_absolute_difference_as_percent_of_the_mean_size": 1.9, "mean_absolute_difference_in_changes_between_members_as_percent_of_their_mean_size": 22.9}, "r²SCAN-D4 against ωB97M-V": {"on_each_member's_sign": {"agree": 7, "disagree": 0}, "on_each_pair's_order": {"agree": 17, "disagree": 2, "too_close_to_tell": 2}, "mean_difference": 0.264, "mean_absolute_difference_as_percent_of_the_mean_size": 2.2, "mean_absolute_difference_in_changes_between_members_as_percent_of_their_mean_size": 30.3}, "B2GP-PLYP-D3(BJ) against ωB97M-V": {"on_each_member's_sign": {"agree": 7, "disagree": 0}, "on_each_pair's_order": {"agree": 18, "disagree": 3}, "mean_difference": 0.209, "mean_absolute_difference_as_percent_of_the_mean_size": 1.8, "mean_absolute_difference_in_changes_between_members_as_percent_of_their_mean_size": 49.9}, "CCSD(T) against ωB97M-V": {"on_each_member's_sign": {"agree": 7, "disagree": 0}, "on_each_pair's_order": {"agree": 17, "disagree": 3, "too_close_to_tell": 1}, "mean_difference": 0.0229, "mean_absolute_difference_as_percent_of_the_mean_size": 1.0, "mean_absolute_difference_in_changes_between_members_as_percent_of_their_mean_size": 30.8}}}, {"quantity": "the threshold at 0 K of dissociative attachment, with the electron on what remains, in eV", "methods_and_checks": ["A threshold is the least energy that an electron has to bring for the parts at rest, with no barrier or resonance calculated, and a negative one means that the step gives out energy. Single points in PySCF, in a triple-zeta basis with diffuse functions (quadruple zeta for CCSD(T)), on ωB97X-D3(BJ) structures, with a shared spin–orbit shift and, unless the value is vertical, zero-point energy. A member may never have been made. Each ion has the lowest form that any start reached. Other isomers weren't searched for, and may lie lower. Thresholds of attachment aren't checked against measurements."], "members": [{"member": "e⁻ + TaO2I → TaO2⁻ + I", "ωB97M-V": 0.87, "PBE0-D3(BJ)": 1.11, "r²SCAN-D4": 1.28, "B2GP-PLYP-D3(BJ)": 1.15, "CCSD(T)": 0.74}, {"member": "e⁻ + MoO2I → MoO2⁻ + I", "ωB97M-V": 0.98, "PBE0-D3(BJ)": 1.15, "r²SCAN-D4": 1.3, "B2GP-PLYP-D3(BJ)": 1.52, "CCSD(T)": 1.17}, {"member": "e⁻ + WO2I → WO2⁻ + I", "note": "The spin–orbit shift, which is only rough for a transition metal's ions, is 0.48 eV for this value. In the reference determinant of CCSD(T), WO2⁻ is a mixture of spins (⟨S²⟩ is 1.09, against 0.75 for a pure doublet), which makes CCSD(T) and B2GP-PLYP-D3(BJ) less sure.", "ωB97M-V": 1.16, "PBE0-D3(BJ)": 1.44, "r²SCAN-D4": 1.47, "B2GP-PLYP-D3(BJ)": 1.66, "CCSD(T)": 1.29}, {"member": "e⁻ + RuO2I → RuO2⁻ + I", "note": "ωB97M-V is 0.40 eV from CCSD(T) for this value, so the main value is unsure.", "ωB97M-V": -0.38, "PBE0-D3(BJ)": 0.08, "r²SCAN-D4": 0.47, "B2GP-PLYP-D3(BJ)": 0.4, "CCSD(T)": 0.01}, {"member": "e⁻ + IrO2I → IrO2⁻ + I", "ωB97M-V": -1.16, "PBE0-D3(BJ)": -0.83, "r²SCAN-D4": -0.65, "B2GP-PLYP-D3(BJ)": -0.68, "CCSD(T)": -1.04}, {"member": "e⁻ + PO2I → PO2⁻ + I", "ωB97M-V": -1.32, "PBE0-D3(BJ)": -0.99, "r²SCAN-D4": -0.92, "B2GP-PLYP-D3(BJ)": -1.16, "CCSD(T)": -1.26}, {"member": "e⁻ + AsO2I → AsO2⁻ + I", "ωB97M-V": -2.15, "PBE0-D3(BJ)": -1.79, "r²SCAN-D4": -1.74, "B2GP-PLYP-D3(BJ)": -1.95, "CCSD(T)": -1.99}], "agreement": {"margin": 0.05, "all methods": {"on_each_member's_sign": {"agree": 6, "disagree": 1}, "on_each_pair's_order": {"agree": 20, "disagree": 0, "too_close_to_tell": 1}}, "PBE0-D3(BJ) against ωB97M-V": {"on_each_member's_sign": {"agree": 6, "disagree": 1}, "on_each_pair's_order": {"agree": 20, "disagree": 0, "too_close_to_tell": 1}, "mean_difference": 0.31, "mean_absolute_difference_as_percent_of_the_mean_size": 27.1, "mean_absolute_difference_in_changes_between_members_as_percent_of_their_mean_size": 7.0}, "r²SCAN-D4 against ωB97M-V": {"on_each_member's_sign": {"agree": 6, "disagree": 1}, "on_each_pair's_order": {"agree": 20, "disagree": 0, "too_close_to_tell": 1}, "mean_difference": 0.459, "mean_absolute_difference_as_percent_of_the_mean_size": 40.0, "mean_absolute_difference_in_changes_between_members_as_percent_of_their_mean_size": 12.1}, "B2GP-PLYP-D3(BJ) against ωB97M-V": {"on_each_member's_sign": {"agree": 6, "disagree": 1}, "on_each_pair's_order": {"agree": 21, "disagree": 0}, "mean_difference": 0.42, "mean_absolute_difference_as_percent_of_the_mean_size": 36.7, "mean_absolute_difference_in_changes_between_members_as_percent_of_their_mean_size": 16.7}, "CCSD(T) against ωB97M-V": {"on_each_member's_sign": {"agree": 6, "disagree": 0, "too_close_to_tell": 1}, "on_each_pair's_order": {"agree": 21, "disagree": 0}, "mean_difference": 0.131, "mean_absolute_difference_as_percent_of_the_mean_size": 14.7, "mean_absolute_difference_in_changes_between_members_as_percent_of_their_mean_size": 11.2}}}]}